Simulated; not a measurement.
{"formula": "Ni5CuSi3", "space_group": "P6_3/mcm", "property": "plasma frequency and Fermi velocity", "method": {"name": "r²SCAN", "program": "The DFT code and BoltzTraP2 26.3.1", "known_error": "In our tests on 28 metals, its plasma frequencies missed the measured ones by 13% in the median and were mostly too high, most of all in the magnets Fe and FeSn, at 1.7 and 2.6 times the measured."}, "notes": ["BoltzTraP2 interpolated the bands from 3969 irreducible k-points. The sums over the Fermi surface are at 300 K, without spin–orbit coupling. The plasma frequency is Drude's, unscreened. All electrons are taken to have one mean free path λ, which isn't calculated. Correlations that make electrons heavier are left out."], "values": {"plasma_frequency_eV": 4.87, "rms_fermi_velocity_1e5_m_per_s": 4.89, "resistivity_times_mean_free_path_1e-16_ohm_m2": 11.0, "lowest_plasma_frequency_eV": 4.62, "highest_plasma_frequency_eV": 4.99, "resistivity_times_mean_free_path_along_best_axis_1e-16_ohm_m2": 10.1, "resistivity_times_mean_free_path_along_worst_axis_1e-16_ohm_m2": 11.5}, "structure": {"cell": {"a": 6.753, "c": 4.927}, "sites": [["Ni", "4d", "1/3", "2/3", 0], ["Ni", "6g", 0.3159, 0, 0.25], ["Cu", "2b", 0, 0, 0], ["Si", "6g", 0.6455, 0, 0.25]], "relaxed_in": "r²SCAN", "starting_structure": "a calculated one from the Alexandria database"}, "ground_state": {"method": "r²SCAN", "program": "dft", "energy_above_hull_meV_per_atom": 37, "magnetic_order": "none"}, "notes_on_the_results": {"notes": ["The plasma frequency is 4.99 eV in the ab plane and 4.62 along c, with a root mean square of 4.87. On their own k-mesh, these sums have 0.41 states per eV and atom at the Fermi level.", "The resistivity times λ is 11.5 × 10⁻¹⁶ Ω m² in the ab plane and 10.1 along c, with a harmonic mean of 11.0."]}, "run_times": {"this_property": ["r²SCAN single point with band energies, 18 runs (18 atoms, 288 k-points): from 9 s (bands at 48 k-points) to 40 s (bands at 662 k-points) on 16 vCPUs (AMD EPYC), summing to 8.5 min.", "BoltzTraP2, band interpolation and Boltzmann transport, 5 runs (18 atoms): from 6 s (7 bands, 48 irreducible k-points) to 27 s (8 bands, 1,425 irreducible k-points) on 4 vCPUs (AMD EPYC), summing to 62 s.", "BoltzTraP2, band interpolation and Boltzmann transport (18 atoms, 8 bands, 3,969 irreducible k-points): 1.8 min on 32 vCPUs (AMD EPYC).", "Together these used 3.3 vCPU-hours."]}}